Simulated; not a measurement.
{"formula": "BeSiN2", "space_group": "Pna2_1", "property": "the elastic constants, and the bulk, shear and Young's moduli", "method": {"name": "small strains, starting from the crystal as relaxed in revTPSS", "program": "VASP 6.6.1", "run_in": "revTPSS", "as_run": ["VASP strained the relaxed crystal, in revTPSS."], "in_general": "The cell is strained slightly along each independent direction, its atoms are relaxed, and the elastic constants are read from the stresses, in the ground state's own method and magnetic order. The moduli are Hill's means for a dense polycrystal at 0 K. They say how a perfect crystal gives at first, and nothing of when it yields or breaks. Our DFT code, VASP or ABINIT gives the forces and stresses, and our own scripts fit the constants to them. Outside our DFT code they also relax the atoms, and they correct VASP's stress for its cutoff."}, "notes": ["VASP strained the relaxed crystal, in revTPSS."], "structure": {"cell": {"a": 4.985, "b": 5.758, "c": 4.688}, "sites": [["Be", "4a", 0.0831, 0.1252, 0], ["Si", "4a", 0.0852, 0.6251, -0.0005], ["N", "4a", 0.0842, 0.1275, 0.3786], ["N", "4a", 0.0794, 0.6226, 0.3743]], "relaxed_in": "revTPSS", "starting_structure": "a measured one from the Crystallography Open Database"}, "values": {"bulk_modulus_in_GPa": 226, "shear_modulus_in_GPa": 173, "Young's_modulus_in_GPa": 414}, "notes_on_the_results": {"notes": ["Elastic constants in GPa (atoms relaxed under strains of about 1%, x along a and y in the plane of a and b): C₁₁ = 496, C₁₂ = 124, C₁₃ = 79.6, C₂₂ = 462, C₂₃ = 77.9, C₃₃ = 517, C₄₄ = 153, C₅₅ = 146, C₆₆ = 180.", "A polycrystal, by Hill's mean: bulk modulus 226 GPa, shear modulus 173 GPa, Young's modulus 414 GPa, Poisson's ratio 0.19."]}, "run_times": {"this_calculation": ["The learned potential PET-OMat, finite-difference Hessian to precondition DFT's relaxation, 6 runs (16 atoms): 15 to 17 s each on 4 vCPUs (AMD EPYC), summing to 96 s.", "VASP, revTPSS relaxation in a fixed cell for the elastic constants, 6 runs (16 atoms, 150 k-points, 3 steps): 1.9 to 3.1 min each on 16 vCPUs (AMD EPYC), summing to 14 min.", "Together these used 4.0 vCPU-hours."]}}